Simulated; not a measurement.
{"material": "amorphous Hf₀.₉Sr₀.₁O₁.₉ on monolayer MoS₂", "family": "amorphous insulators on monolayer channels", "design": {"channel": "MoS2", "host": "Hf", "guest": "Sr", "share": 0.1, "nitrogen": 0}, "what": "one periodic stack of amorphous Hf₀.₉Sr₀.₁O₁.₉ and monolayer MoS₂, with two interfaces", "formula": "Hf34Mo12Sr4H8O76S24", "method": "A stack is periodic, with one perfect trigonal prismatic sheet of 12 formula units between the two faces of a film of the insulator. The film was melted and quenched alone by the learned potential PET-MAD, with every mass set to 25 u, and four hydrogens on each face, which extra anions balance (two H₂O in an oxide). Restraints kept it within 21 Å, the anions apart, and each hydrogen on an anion near its face. That potential, with D3's dispersion, laid the sheet on the film and set the stack's height. Then r²SCAN+rVV10 relaxed its atoms for up to about eight steps at Γ, and r²SCAN at one other k-point lined up the sheet and the film's middle by the potentials at their atoms. The insulator's edges are medians over 6 cells of the glass alone, which PET-MAD quenched and r²SCAN relaxed. They are from PBE0 with 1/ε∞ of exact exchange, in one snapshot of PET-MAD's zero-point and 300 K vibrations. The sheet is cut from the 2H crystal, as r²SCAN+rVV10 relaxes that. Its edges are the free sheet's in HSE06, each moved as spin–orbit coupling moves r²SCAN's. The code is our DFT code, but for the crystal, the spin–orbit shifts and the glass's ε∞, which are VASP's.", "check_against_measurements": {"summary": "This method failed its check, against 20 barriers for holes by photoemission on MoS₂ and WS₂ of one or more layers. A change of insulator was 1.31 eV off (root mean square), where 0.5 was allowed and predicting no change gives 1.28. The values were 1.0 eV off, and the worst, one each of TiO₂ and ZnO, 2.5 eV. Three changes of channel on silica were 0.95 eV off, against 0.57. Six conduction edges by internal photoemission were from 0.4 eV too low to 1.4 eV too high. These figures are from before hydrogen was tethered to the anions in the melt. The channel's gap, which the barrier for electrons subtracts, is unchecked, as are the density, the permittivity and the bonds.", "properties": {}}, "caveats": ["The barriers rest on the dipoles of the film's faces, which the potential and the assumed amount of hydrogen set, and the standard errors leave that out. The potential feels no long-range field, and nothing keeps a film unpolarised. So a stack's barriers are for the film's middle, between faces whose own can differ by 2 eV. An insulator that is grown on a sheet may meet it quite differently, and its screening of the sheet's gap isn't included.", "A stack has a gap if r²SCAN gives it over 0.3 eV at its one k-point. The others are averaged in, and the mean is unsound if they are the majority.", "By our own rule, a cell is partly crystallised if its cations' strongest Bragg peak is over half a perfect crystal's. Glassy ones have 0.15 to 0.4 of it, and some lie between.", "The hybrid's gaps of these glasses can miss those of real films by about 2 eV either way. Silica's is 9.9 eV against a measured 8.9 (Afanas'ev and Stesmans, 2000).", "The quick quench leaves defects in some films, such as molecules of water, or silicon with under four anions."], "against_photoemission": "This very pair wasn't compared. In the check's HfO₂ on multilayer MoS₂, the barrier for holes is 0.19 eV above the median of 2 series of measurements (whose values span 0.2 eV). This design may miss by another amount.", "this_stack": {"electron_barrier_ev": 2.855, "hole_barrier_ev": 1.185, "r2scan_gap_at_one_k_point_ev": 2.129}, "mean_of_all_stacks": {"electron_barrier_ev": 2.773, "hole_barrier_ev": 1.268, "percent_with_a_gap": 100.0}, "partly_crystallised": false, "strongest_bragg_peak_of_the_cations": 0.208, "closest_pair_across_without_hydrogen": {"atoms": "S–O", "angstrom": 3.2}, "hydrogens_on_no_anion": 0, "oxygens_with_two_or_more_hydrogens": 1, "quench_ps": 13.8, "structure_from_learned_potential": {"lattice_angstrom": [[11.0, 0.0, 0.0], [-5.5, 9.526, 0.0], [0.0, 0.0, 24.293]], "sites_fractional": [["Mo", 0.1497, 0.67, 0.0669], ["S", 0.8166, 0.3377, 0.0032], ["S", 0.8171, 0.3367, 0.1312], ["Mo", 0.3177, 0.0048, 0.067], ["S", 0.9807, 0.6687, 0.0038], ["S", 0.9836, 0.6706, 0.1313], ["Mo", 0.1505, 0.1705, 0.0666], ["S", 0.8165, 0.8363, 0.0035], ["S", 0.8179, 0.8382, 0.1316], ["Mo", 0.3166, 0.5034, 0.0671], ["S", 0.9842, 0.1709, 0.0027], ["S", 0.9849, 0.1716, 0.1307], ["Mo", 0.4841, 0.8376, 0.0676], ["S", 0.1503, 0.5039, 0.0028], ["S", 0.1495, 0.5037, 0.1309], ["Mo", 0.4833, 0.3367, 0.0671], ["S", 0.1512, 0.0039, 0.0028], ["S", 0.1512, 0.0051, 0.1308], ["Mo", 0.6506, 0.6705, 0.068], ["S", 0.3173, 0.3374, 0.0028], ["S", 0.3154, 0.3365, 0.1308], ["Mo", 0.8182, 0.0043, 0.0672], ["S", 0.4846, 0.6716, 0.0046], ["S", 0.4831, 0.6704, 0.1316], ["Mo", 0.6507, 0.1713, 0.067], ["S", 0.3175, 0.8377, 0.0036], ["S", 0.3165, 0.8377, 0.1311], ["Mo", 0.8155, 0.5027, 0.0677], ["S", 0.4843, 0.1707, 0.0028], ["S", 0.484, 0.1703, 0.1311], ["Mo", 0.9839, 0.8374, 0.0673], ["S", 0.6499, 0.5043, 0.0038], ["S", 0.6498, 0.5036, 0.1316], ["Mo", 0.9833, 0.337, 0.0668], ["S", 0.651, 0.0043, 0.0034], ["S", 0.6514, 0.0052, 0.1308], ["Hf", 0.1844, 0.415, 0.6501], ["Hf", 0.3429, 0.2645, 0.432], ["O", 0.4572, 0.3589, 0.2529], ["Hf", 0.4637, 0.3795, 0.7172], ["O", 0.9272, 0.9786, 0.6381], ["O", 0.6762, 0.2031, 0.3964], ["O", 0.2435, 0.8077, 0.7095], ["O", 0.0072, 0.9573, 0.8706], ["O", 0.9901, 0.2405, 0.6697], ["O", 0.3621, 0.3677, 0.5036], ["O", 0.3352, 0.0687, 0.8681], ["Hf", 0.7867, 0.1835, 0.6997], ["O", 0.0523, 0.0342, 0.756], ["O", 0.1488, 0.8893, 0.8028], ["Hf", 0.1679, 0.4651, 0.3886], ["O", 0.9737, 0.2884, 0.3995], ["O", 0.5362, 0.6264, 0.3164], ["Hf", 0.58, 0.5407, 0.8503], ["O", 0.1892, 0.2396, 0.611], ["O", 0.1668, 0.976, 0.6769], ["Hf", 0.6486, 0.9848, 0.8246], ["Hf", 0.8068, 0.513, 0.7339], ["O", 0.227, 0.3056, 0.7221], ["Sr", 0.0776, 0.0, 0.3555], ["O", 0.9363, 0.2408, 0.5445], ["O", 0.8021, 0.3726, 0.4939], ["Hf", 0.7914, 0.117, 0.3696], ["O", 0.9468, 0.6483, 0.7882], ["O", 0.34, 0.2358, 0.3484], ["O", 0.6543, 0.4993, 0.6845], ["O", 0.9307, 0.1125, 0.3137], ["O", 0.7583, 0.6716, 0.5107], ["O", 0.4057, 0.1233, 0.4381], ["Hf", 0.5324, 0.7626, 0.3695], ["O", 0.3792, 0.7571, 0.5817], ["Hf", 0.0004, 0.2009, 0.4731], ["Hf", 0.0931, 0.1156, 0.6767], ["O", 0.136, 0.1555, 0.4367], ["Hf", 0.2347, 0.5775, 0.528], ["Sr", 0.1633, 0.7773, 0.611], ["O", 0.2788, 0.6324, 0.8159], ["O", 0.7043, 0.9884, 0.6582], ["O", 0.5802, 0.0807, 0.5287], ["O", 0.9355, 0.6127, 0.5658], ["O", 0.192, 0.3972, 0.3141], ["O", 0.2533, 0.7646, 0.4966], ["Hf", 0.8835, 0.4011, 0.568], ["O", 0.5685, 0.803, 0.7794], ["O", 0.4135, 0.4775, 0.6588], ["O", 0.6529, 0.1651, 0.8405], ["O", 0.9413, 0.0175, 0.5236], ["O", 0.4263, 0.942, 0.7824], ["O", 0.4779, 0.8789, 0.8854], ["Hf", 0.0216, 0.8281, 0.7323], ["Hf", 0.7006, 0.8452, 0.7114], ["Hf", 0.2382, 0.4357, 0.7872], ["O", 0.4749, 0.6222, 0.8846], ["Hf", 0.9699, 0.7537, 0.8586], ["O", 0.5138, 0.3594, 0.8846], ["Hf", 0.5999, 0.2318, 0.4715], ["O", 0.4224, 0.235, 0.6546], ["O", 0.4874, 0.7398, 0.683], ["O", 0.7797, 0.0496, 0.759], ["O", 0.1254, 0.7483, 0.8947], ["Hf", 0.2554, 0.7855, 0.4101], ["O", 0.7659, 0.595, 0.3317], ["Hf", 0.3637, 0.7383, 0.7443], ["O", 0.0847, 0.5929, 0.405], ["Hf", 0.3823, 0.4231, 0.3149], ["O", 0.3224, 0.6734, 0.3648], ["O", 0.8681, 0.3794, 0.7267], ["O", 0.487, 0.2451, 0.5469], ["O", 0.2146, 0.5353, 0.7168], ["Hf", 0.2997, 0.874, 0.8548], ["O", 0.9293, 0.6692, 0.6745], ["O", 0.7167, 0.4005, 0.6052], ["Sr", 0.8594, 0.5722, 0.4301], ["O", 0.7719, 0.6498, 0.8785], ["O", 0.4725, 0.8799, 0.4296], ["O", 0.765, 0.2083, 0.6135], ["Hf", 0.4856, 0.8731, 0.513], ["O", 0.8212, 0.0291, 0.4343], ["Hf", 0.8275, 0.0477, 0.5881], ["O", 0.7827, 0.9772, 0.8781], ["O", 0.6272, 0.4168, 0.7856], ["O", 0.3696, 0.1792, 0.7678], ["O", 0.1741, 0.2729, 0.8372], ["O", 0.5821, 0.4074, 0.4439], ["O", 0.3998, 0.9909, 0.6279], ["Hf", 0.561, 0.1756, 0.608], ["Hf", 0.508, 0.6786, 0.6073], ["Hf", 0.7698, 0.6042, 0.6055], ["O", 0.7005, 0.7353, 0.6398], ["O", 0.3132, 0.4972, 0.5813], ["Hf", 0.3901, 0.3414, 0.5848], ["O", 0.148, 0.4221, 0.4741], ["O", 0.6456, 0.7286, 0.4268], ["O", 0.9556, 0.8306, 0.4249], ["Hf", 0.5191, 0.2281, 0.8316], ["O", 0.4388, 0.4955, 0.7825], ["O", 0.0942, 0.5049, 0.5961], ["O", 0.237, 0.9067, 0.3578], ["Hf", 0.37, 0.0252, 0.7059], ["Hf", 0.8321, 0.8558, 0.472], ["Hf", 0.5485, 0.5559, 0.482], ["O", 0.6279, 0.9489, 0.3344], ["O", 0.6561, 0.8735, 0.5501], ["O", 0.4361, 0.6562, 0.4973], ["Sr", 0.4615, 0.1012, 0.3404], ["O", 0.5875, 0.1572, 0.7007], ["O", 0.5641, 0.5365, 0.569], ["Hf", 0.1755, 0.0982, 0.8211], ["O", 0.8257, 0.7839, 0.7484], ["O", 0.3658, 0.4608, 0.4016], ["H", 0.7631, 0.5499, 0.2974], ["H", 0.6877, 0.6149, 0.3279], ["H", 0.4941, 0.3994, 0.2175], ["H", 0.0116, 0.2048, 0.3066], ["H", 0.4795, 0.7988, 0.9019], ["H", 0.4033, 0.6295, 0.8633], ["H", 0.7649, 0.9782, 0.917], ["H", 0.9224, 0.9702, 0.875]]}, "structure_after_r2scan": {"lattice_angstrom": [[11.0, 0.0, 0.0], [-5.5, 9.526, 0.0], [0.0, 0.0, 24.293]], "sites_fractional": [["Mo", 0.1313, 0.714, 0.0691], ["S", 0.7976, 0.3808, 0.0049], ["S", 0.7981, 0.3812, 0.1336], ["Mo", 0.2982, 0.0474, 0.0697], ["S", 0.9641, 0.7145, 0.005], ["S", 0.9646, 0.7139, 0.1334], ["Mo", 0.1315, 0.2143, 0.0696], ["S", 0.7977, 0.8803, 0.0056], ["S", 0.7983, 0.8807, 0.134], ["Mo", 0.2978, 0.5473, 0.0695], ["S", 0.9647, 0.2138, 0.0052], ["S", 0.9651, 0.2148, 0.1339], ["Mo", 0.465, 0.8811, 0.0701], ["S", 0.1315, 0.5472, 0.0049], ["S", 0.1311, 0.5475, 0.1335], ["Mo", 0.4641, 0.3803, 0.0695], ["S", 0.1321, 0.0479, 0.0053], ["S", 0.1314, 0.0476, 0.134], ["Mo", 0.6309, 0.7138, 0.0698], ["S", 0.2979, 0.3806, 0.005], ["S", 0.2978, 0.3809, 0.1339], ["Mo", 0.7984, 0.0476, 0.0699], ["S", 0.4647, 0.715, 0.0058], ["S", 0.4642, 0.7136, 0.1342], ["Mo", 0.6314, 0.2142, 0.0695], ["S", 0.2992, 0.8814, 0.0054], ["S", 0.2973, 0.8802, 0.1339], ["Mo", 0.7973, 0.5474, 0.0692], ["S", 0.4643, 0.2134, 0.0053], ["S", 0.4648, 0.2138, 0.1338], ["Mo", 0.9649, 0.8811, 0.0695], ["S", 0.63, 0.5471, 0.0053], ["S", 0.6309, 0.5468, 0.1339], ["Mo", 0.9647, 0.3809, 0.0693], ["S", 0.6317, 0.0473, 0.0055], ["S", 0.6319, 0.0481, 0.1342], ["Hf", 0.1862, 0.4039, 0.6496], ["Hf", 0.3401, 0.2427, 0.433], ["O", 0.4869, 0.3277, 0.2683], ["Hf", 0.4676, 0.3681, 0.7153], ["O", 0.916, 0.9644, 0.6492], ["O", 0.6757, 0.1858, 0.3917], ["O", 0.2499, 0.7978, 0.7063], ["O", 0.0152, 0.9408, 0.8718], ["O", 0.9912, 0.2307, 0.668], ["O", 0.3598, 0.3519, 0.5027], ["O", 0.3435, 0.0475, 0.8641], ["Hf", 0.7869, 0.1728, 0.6977], ["O", 0.0594, 0.0187, 0.7582], ["O", 0.1524, 0.8704, 0.8013], ["Hf", 0.1691, 0.4543, 0.3876], ["O", 0.9767, 0.2764, 0.3991], ["O", 0.5421, 0.6054, 0.3159], ["Hf", 0.586, 0.5205, 0.849], ["O", 0.1886, 0.2236, 0.6133], ["O", 0.1692, 0.9676, 0.6754], ["Hf", 0.6567, 0.9735, 0.8199], ["Hf", 0.8086, 0.5037, 0.7307], ["O", 0.2266, 0.2965, 0.7237], ["Sr", 0.0753, 0.9785, 0.3562], ["O", 0.9455, 0.2325, 0.5452], ["O", 0.8053, 0.3531, 0.4919], ["Hf", 0.7959, 0.1022, 0.3691], ["O", 0.9498, 0.6332, 0.7856], ["O", 0.3186, 0.2096, 0.3499], ["O", 0.6552, 0.489, 0.6815], ["O", 0.9406, 0.1025, 0.3147], ["O", 0.7576, 0.6576, 0.5125], ["O", 0.4076, 0.1054, 0.4355], ["Hf", 0.5411, 0.7457, 0.3681], ["O", 0.3833, 0.7439, 0.5801], ["Hf", 0.0045, 0.1908, 0.4733], ["Hf", 0.0934, 0.1064, 0.6811], ["O", 0.1347, 0.1366, 0.4396], ["Hf", 0.2386, 0.5664, 0.5272], ["Sr", 0.1668, 0.7689, 0.6078], ["O", 0.2876, 0.6405, 0.8152], ["O", 0.6972, 0.9776, 0.6549], ["O", 0.5834, 0.0683, 0.5262], ["O", 0.9388, 0.5988, 0.5602], ["O", 0.198, 0.3875, 0.3133], ["O", 0.2609, 0.7525, 0.4936], ["Hf", 0.8876, 0.3882, 0.5662], ["O", 0.5776, 0.7942, 0.775], ["O", 0.4123, 0.4633, 0.658], ["O", 0.6685, 0.1584, 0.8333], ["O", 0.9465, 0.0069, 0.5271], ["O", 0.4365, 0.9322, 0.779], ["O", 0.4884, 0.8777, 0.8841], ["Hf", 0.0265, 0.8151, 0.7303], ["Hf", 0.7125, 0.8374, 0.7053], ["Hf", 0.2478, 0.4287, 0.7885], ["O", 0.4792, 0.5965, 0.8871], ["Hf", 0.9752, 0.7366, 0.8569], ["O", 0.5219, 0.3392, 0.8822], ["Hf", 0.6037, 0.2156, 0.467], ["O", 0.4271, 0.2241, 0.653], ["O", 0.4957, 0.7274, 0.6793], ["O", 0.7898, 0.04, 0.7549], ["O", 0.1284, 0.729, 0.8937], ["Hf", 0.2689, 0.7783, 0.4068], ["O", 0.7899, 0.5996, 0.3383], ["Hf", 0.3742, 0.7306, 0.7397], ["O", 0.0925, 0.5863, 0.4025], ["Hf", 0.384, 0.4051, 0.318], ["O", 0.3309, 0.6594, 0.3639], ["O", 0.8697, 0.3708, 0.7219], ["O", 0.4854, 0.2287, 0.5445], ["O", 0.2245, 0.5263, 0.7175], ["Hf", 0.2999, 0.8412, 0.8492], ["O", 0.933, 0.6579, 0.6708], ["O", 0.7196, 0.3873, 0.6023], ["Sr", 0.8755, 0.5712, 0.4376], ["O", 0.7777, 0.6318, 0.8774], ["O", 0.4841, 0.8652, 0.4282], ["O", 0.7691, 0.1975, 0.6113], ["Hf", 0.4924, 0.861, 0.5115], ["O", 0.8237, 0.019, 0.4363], ["Hf", 0.8329, 0.0396, 0.5891], ["O", 0.7855, 0.9567, 0.8739], ["O", 0.6288, 0.403, 0.7827], ["O", 0.3723, 0.1664, 0.7656], ["O", 0.1899, 0.2621, 0.8362], ["O", 0.5827, 0.3886, 0.4431], ["O", 0.4017, 0.9795, 0.6251], ["Hf", 0.5639, 0.1628, 0.6045], ["Hf", 0.5087, 0.6601, 0.6047], ["Hf", 0.7717, 0.5902, 0.6014], ["O", 0.7058, 0.7244, 0.6338], ["O", 0.3121, 0.4798, 0.58], ["Hf", 0.3871, 0.3232, 0.5835], ["O", 0.1535, 0.4127, 0.4723], ["O", 0.6498, 0.7119, 0.427], ["O", 0.9588, 0.824, 0.4308], ["Hf", 0.5237, 0.2072, 0.8282], ["O", 0.4459, 0.4885, 0.7813], ["O", 0.0984, 0.4958, 0.5954], ["O", 0.2468, 0.8962, 0.3541], ["Hf", 0.3739, 0.0159, 0.7029], ["Hf", 0.8296, 0.8459, 0.4757], ["Hf", 0.5491, 0.5377, 0.4809], ["O", 0.6466, 0.9278, 0.3326], ["O", 0.6663, 0.8671, 0.5463], ["O", 0.4423, 0.6415, 0.4989], ["Sr", 0.463, 0.1067, 0.332], ["O", 0.5898, 0.1474, 0.6986], ["O", 0.5623, 0.5149, 0.5682], ["Hf", 0.1862, 0.0827, 0.8225], ["O", 0.8294, 0.7674, 0.7455], ["O", 0.3712, 0.4435, 0.4012], ["H", 0.7972, 0.5515, 0.3065], ["H", 0.7037, 0.6048, 0.3318], ["H", 0.5495, 0.384, 0.2394], ["H", 0.0227, 0.1948, 0.3086], ["H", 0.4967, 0.8137, 0.9092], ["H", 0.4226, 0.6281, 0.8678], ["H", 0.7651, 0.9446, 0.9129], ["H", 0.9294, 0.952, 0.8733]]}, "definitions": "The barrier for holes is the channel's valence edge less the insulator's, and that for electrons is the insulator's conduction edge less the channel's. By our own rule, the glass's valence edge passes over one filled level for every 20 anions, which in oxides usually puts it 0.2 to 0.7 eV under the highest, and with nitrogen can put it further. Its conduction edge passes over up to as many empty levels that are spread over fewer than ten atoms.", "run_times": ["r²SCAN and HSE06 on the channel in our DFT code, 2 runs (3 to 12 atoms): 8 to 30 s each on 16 vCPUs (AMD EPYC, Intel Xeon).", "melt, quench and vibrations of the glass with PET-MAD, 6 runs (99 atoms): 795 to 2,281 s each on 4 vCPUs (AMD EPYC, Intel Xeon).", "r²SCAN relaxation of the glass in our DFT code, 6 runs (99 atoms): 167 to 501 s each on 16 vCPUs (AMD EPYC, Intel Xeon).", "levels of the glass in our DFT code, once with HSE06 and twice with dielectric-dependent PBE0, 6 runs (99 atoms): 521 to 1,054 s each on 16 vCPUs (AMD EPYC).", "melt and quench of the film with PET-MAD, 16 runs (122 atoms): 1,901 to 2,333 s each on 4 vCPUs (AMD EPYC).", "relaxation of the sheet on the film with PET-MAD and D3, 16 runs (158 atoms): 383 to 559 s each on 4 vCPUs (AMD EPYC).", "r²SCAN+rVV10 relaxation of the stack in our DFT code, 15 runs (158 atoms): 84 to 326 s each on 16 vCPUs (AMD EPYC, Intel Xeon).", "r²SCAN+rVV10 relaxation of the stack in our DFT code, with no result as it stopped with an error, 2 runs: 316 to 386 s each on 16 vCPUs (AMD EPYC, Intel Xeon)."]}